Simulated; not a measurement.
{"formula": "ScSi0.733Ga0.267", "space_group": "Cmcm", "property": "random alloy", "of": {"alloy": "ScSi1-xGax", "x": 0.267}, "method": {"name": "r²SCAN on a special quasirandom cell of 60 atoms, at 0 K and without the entropy of mixing", "program": "The DFT code, and icet 4.0 for the arrangement", "known_error": "We have no test on such alloys, and in our tests on eight alloys of two metals, the mixing energy missed the measured or fitted one by 17 meV per atom on average, and by 48 in Cu–Au."}, "notes": ["The cell's spins were started in the ferromagnetic order that was found for ScGa. No other start was tried, so a lower state may exist, and a real alloy's spins may be disordered. The mixing energy is taken from each end member's own lowest state, which for ScSi has no moments."], "structure": {"cell": {"a": 4.014, "b": 9.962, "c": 3.714}, "sites": [["Sc", "4c", 0, 0.1388, 0.25], [{"Si": 0.733, "Ga": 0.267}, "4c", 0, 0.4194, 0.25]], "relaxed_in": "r²SCAN", "starting_structure": "one between the relaxed ScSi and ScGa, both begun in the structure of ScSi, which is a calculated one from the Materials Project"}, "values": {"mixing_energy_meV_per_atom": -7.0, "interaction_parameter_eV_per_shared_site": -0.072, "formation_energy_eV_per_atom": -0.827, "net_spin_moment_μB_per_atom": 0.0, "density_g_per_cm3": 3.76, "volume_Å3_per_atom": 18.56, "volume_above_vegards_law_percent": 0.0}, "ground_state": {"method": "r²SCAN", "program": "dft", "energy_above_hull_meV_per_atom": 0}, "notes_on_the_results": {"notes": ["Among measured and predicted phases the hull is of Sc2GaSi (P2_1/m) and ScSi (Cmcm), and lies 7 meV per atom below the end members in this structure, from which the mixing energy is taken.", "The mixing energy takes the end members on the cell's own k-points, and would be −7.0 meV per atom with them on their usual meshes. In our tests on small cells of metals, the k-points left errors of up to 4 meV per atom in the mixing energy.", "The cell ended with next to no moment.", "The structure is the supercell's average, in ScSi's symmetry, and the atoms lie up to 0.05 Å from its sites. A learned potential took the relaxation's first steps, and DFT finished it.", "The formation energy is relative to hcp Sc (ferromagnetic in r²SCAN, unlike the real metal; the moments lower that metal by about 40 meV per Sc atom), diamond Si and α-Ga."]}, "run_times": {"this_property": ["r²SCAN single point, 12 runs: from 4 s (4 atoms, 144 k-points, spin-polarised) to 20 s (8 atoms, 270 k-points, spin-polarised, light settings) on 4 vCPUs, summing to 99 s.", "r²SCAN relaxation, 2 runs (4 atoms): 7 s (480 k-points, 6 steps) and 33 s (2,880 k-points, 5 steps) on 4 vCPUs (Intel Xeon).", "r²SCAN single point with band energies (4 atoms, 560 k-points, bands at 491 k-points): 6 s on 4 vCPUs (AMD EPYC 9R45).", "The learned potential PET-MAD, first guess at the structure, which DFT may not use (4 atoms): 7 s on 4 vCPUs (AMD EPYC).", "r²SCAN single point, 8 runs: from 5 s (4 atoms, 400 k-points, light settings) to 22 s (8 atoms, 200 k-points, spin-polarised, light settings) on 4 vCPUs (Intel Xeon), summing to 1.8 min.", "r²SCAN single point, 5 runs: from 6 s (8 atoms, 200 k-points, spin-polarised, light settings) to 2.4 min (60 atoms, 90 k-points) on 16 vCPUs (Intel Xeon), summing to 3.3 min.", "r²SCAN relaxation, 5 runs: from 10 s (4 atoms, 480 k-points, spin-polarised, 5 steps) to 9.3 min (60 atoms, 48 k-points, spin-polarised, 4 steps) on 16 vCPUs (Intel Xeon), summing to 19 min.", "r²SCAN single point with band energies (4 atoms, 2,646 k-points, bands at 428 k-points, spin-polarised): 18 s on 16 vCPUs (Intel Xeon).", "The learned potential PET-OMat, relaxations of the shaken end members, with the choice of their supercell (60 atoms): 13 s on 4 vCPUs (AMD EPYC).", "icet and the learned potential PET-OMat, search for a special quasirandom structure, and its relaxation to start DFT from (60 atoms): 15 s on 4 vCPUs (AMD EPYC).", "Together these used 6.4 vCPU-hours.", "Its runs, timed or not, include those on its pure end members."]}}